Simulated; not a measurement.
{"formula": "Nd(OH)2Cl", "space_group": "P2_1/m", "property": "electronic permittivity and Born charges", "method": {"name": "HSE06 perturbation theory, with the ions held, on the structure from r²SCAN", "program": "our DFT code", "known_error": "In our tests of HSE06 on 19 crystals without moments, the electronic permittivity was typically 2% from the measured one, and at worst 35% too low, but no tested crystal was molecular or hydrogen-bonded or had 4f in the core."}, "notes": ["The indices and the reflectance, at normal incidence, hold well below the gap and above the vibrations, and the polarisability is by Clausius and Mossotti's relation. A single permittivity is a mean over directions, and the single index and the reflectance follow from the mean electronic permittivity. The principal indices are listed lowest first, and the birefringence is their spread.", "Tensors have x along a and y in the plane of a and b, and a Born tensor is that of the atom at its site's listed position, with a row for each direction of the field. An element's sites are numbered in the structure's order.", "The structure's stability wasn't tested in HSE06.", "The remaining notes are on the crystal's structure and ground state.", "Nd is calculated as trivalent, with its 4f electrons held in the core, so their moment and levels are left out. Its PAW file is pslibrary's, regenerated with an added f projector that was set by agreement with VASP.", "The gap in r²SCAN is usually too narrow, but the 4f levels that are left out, above all Pr's and Tb's, can really lie inside a wide gap, and make the real one narrower still."], "structure": {"cell": {"a": 6.226, "b": 3.889, "c": 6.863, "beta": 113.37}, "sites": [["Nd", "2e", 0.188, 0.25, 0.3655], ["O", "2e", 0.0754, 0.25, 0.6654], ["O", "2e", 0.6008, 0.25, 0.419], ["H", "2e", 0.202, 0.25, 0.8041], ["H", "2e", 0.6128, 0.25, 0.2831], ["Cl", "2e", 0.747, 0.25, 0.9412]], "relaxed_in": "r²SCAN", "starting_structure": "a measured one from the Crystallography Open Database"}, "values": {"electronic_permittivity": 3.25, "refractive_index": 1.8, "principal_refractive_indices": [1.782, 1.808, 1.818], "birefringence": 0.036, "reflectance_below_the_gap": 0.082, "electronic_polarisability_Å3_per_formula_unit": 7.8, "electronic_permittivity_tensor": [[3.19, 0, -0.03], [0, 3.3, 0], [-0.03, 0, 3.26]], "born_charges_e": [{"site": "Nd", "mean": 3.81, "tensor": [[3.76, 0, 0.01], [0, 4.02, 0], [-0.03, 0, 3.64]]}, {"site": "O1", "mean": -1.72, "tensor": [[-1.76, 0, 0.41], [0, -1.82, 0], [0.35, 0, -1.57]]}, {"site": "O2", "mean": -1.68, "tensor": [[-1.79, 0, -0.4], [0, -1.85, 0], [-0.34, 0, -1.39]]}, {"site": "H1", "mean": 0.43, "tensor": [[0.34, 0, -0.07], [0, 0.51, 0], [-0.05, 0, 0.45]]}, {"site": "H2", "mean": 0.42, "tensor": [[0.47, 0, -0.01], [0, 0.4, 0], [-0.03, 0, 0.38]]}, {"site": "Cl", "mean": -1.26, "tensor": [[-1.02, 0, 0.06], [0, -1.26, 0], [0.1, 0, -1.51]]}]}, "ground_state": {"method": "r²SCAN", "program": "our DFT code", "energy_above_hull_meV_per_atom": 0, "magnetic_order_without_4f_moments": "none"}, "notes_on_the_results": {"notes": ["The field's first k-mesh was too coarse, so HSE06's response is from a finer one.", "The remaining notes are on the crystal's structure and ground state.", "An estimate puts this formula's other structure higher. It rests on a stored DFT result in VASP's r²SCAN, shifted by a fit to the scale of our DFT code's r²SCAN. Only the shift depends on a structure that a learned potential relaxed."]}, "run_times": {"this_property": ["Our DFT code, HSE06 single point (12 atoms, 16 k-points): 21 s on 16 vCPUs (AMD EPYC).", "Our DFT code, HSE06 DFPT permittivity and Born charges with their ground state, 2 runs (12 atoms): 2.9 min (16 k-points) and 5.6 min (72 k-points) on 16 vCPUs (AMD EPYC).", "Together these used 2.4 vCPU-hours."]}}